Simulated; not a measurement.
{"formula": "PbVO2(SeO3)F", "space_group": "Pbca", "property": "the band gap in the modified Becke–Johnson potential, a semilocal stand-in for a hybrid", "method": {"name": "the mBJ potential, starting from the crystal as relaxed in r²SCAN", "program": "VASP 6.6.1", "run_in": "mBJ", "in_general": "Tran and Blaha's potential (2009) is made for gaps. It is self-consistent on the ground state's structure and magnetic order, without spin–orbit coupling. In our tests against measured gaps, it erred by 0.2 eV without bias for 29 common s–p semiconductors, where r²SCAN was 0.55 too low. mBJ averaged 0.7 too low for wide-gap insulators, 0.4 for empty d shells and 1.3 for copper(I). Open d shells can be far off. VASP gives the potential and its levels, and our own scripts find the band edges.", "caveats": ["The authors of mBJ fitted its two parameters to the measured band gaps of 23 solids, and this crystal may have been among them."]}, "values": {"band_gap_in_mBJ_in_eV": 3.05, "excess_of_the_least_direct_gap_over_the_band_gap_in_mBJ_in_eV": 0}, "structure": {"cell": {"a": 8.159, "b": 12.974, "c": 9.848}, "sites": [["Pb", "8c", 0.1463, 0.1744, 0.2387], ["V", "8c", 0.0821, 0.5969, 0.9492], ["Se", "8c", 0.1733, 0.5884, 0.5517], ["O", "8c", 0.0463, 0.016, 0.3732], ["O", "8c", 0.1323, 0.6074, 0.3873], ["O", "8c", 0.139, 0.1515, 0.5669], ["O", "8c", 0.1766, 0.6676, 0.8386], ["O", "8c", 0.2313, 0.0409, 0.055], ["F", "8c", 0.0974, 0.7011, 0.0999]], "relaxed_in": "r²SCAN", "starting_structure": "a measured one from the Crystallography Open Database"}, "notes_on_the_results": {"notes": ["Band gap in mBJ, by VASP, on the structure that r²SCAN gave: 3.05 eV, direct, at Γ.", "The potential's strength c, which follows from the cell's mean of |∇ρ|/ρ, is 1.44. Becke and Johnson's own potential has c = 1.", "Band gap in r²SCAN itself, by our DFT code in the ground state: 3.01 eV, direct, at Γ."]}, "run_times": {"this_calculation": ["VASP, mBJ ground state and band-edge search (72 atoms, 12 k-points): 4.4 h on 16 vCPUs (Intel Xeon)."]}}